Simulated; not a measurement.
{"formula": "Sc2Se3", "space_group": "C2/m", "property": "point defect", "of": {"defect": "interstitial Li"}, "method": {"name": "HSE06 supercell at one k-point, with the atoms held where r²SCAN left them after a search in PBEsol, and corrected for its size", "program": "VASP 6.6.1, with our DFT code for the band gap and the permittivities, and pydefect 0.10.1 for the correction"}, "notes": ["Charges from +1 to −1 were calculated, in a supercell of 50 atoms whose images lie 10.9 Å apart. There, at one mean-value k-point, away from Γ, VASP relaxed eight defect structures with PBEsol, and then, with r²SCAN, the best at each charge that the defect held. A relaxation stops, often at its first step in the second functional, once it is predicted to gain under 4 meV more in the first or 8 meV in the second, and that gain is counted. One that runs out of steps may have up to 50 meV left. The size correction (after Kumagai and Oba) uses a static permittivity of 22 to 24 by axis.", "Only its likeliest places were calculated, so a lower one may have been missed. Only the nearest neighbours are listed, so longer bonds may be left out.", "A shallow level's depth isn't the hybrid's own, since the model takes its mass and permittivity from the study in r²SCAN."], "caution": "Some of these results are doubtful; see the notes after them.", "values": {"host_band_gap_eV": 1.4, "stable_charges": [1, 0], "transition_levels": [{"charges": "+1/0", "above_valence_band_eV": 1.39, "below_conduction_band_eV": 0.01, "kind": "shallow donor"}]}, "structure": {"cell": {"a": 6.67, "b": 11.542, "c": 6.666, "beta": 109.55}, "sites": [["Sc", "2a", 0, 0, 0], ["Sc", "2d", 0, 0.5, 0.5], ["Sc", "4g", 0, 0.3339, 0], ["Se", "4i", 0.2565, 0, 0.7514], ["Se", "8j", 0.2487, 0.3362, 0.7553]], "relaxed_in": "r²SCAN", "starting_structure": "a calculated one from the Alexandria database"}, "ground_state": {"method": "r²SCAN", "program": "our DFT code", "energy_above_hull_meV_per_atom": 0, "magnetic_order": "none"}, "notes_on_the_results": {"notes": ["VASP then ran HSE06 on two of the defect's structures and on the perfect cell, with the atoms held. Those are the states that were stable in r²SCAN or might become so, and the hybrid hasn't tested any other charge. The valence-band top is the perfect cell's highest level, moved by r²SCAN's step from its k-point to the true top, and the gap of 1.4 eV is HSE06's by our DFT code.", "As the Fermi level rises through the gap, the defect's charge goes from +1 to 0. (+1/0) is shallow: no deeper state of its electron was found, and a hydrogen-like model with a calculated band mass of 0.44 free-electron masses binds it by roughly 0.012 eV. No negative state was found to be stable in the gap.", "Counting from the valence-band top, the study from r²SCAN's energies, in the same gap, has (+1/0) shallow, about 0.012 eV from the conduction-band bottom by a hydrogen-like model.", "At a charge of +1, it has 6 Se at 2.72 to 2.78 Å.", "In HSE06 some of the charge is in a band at a charge of 0, so that state is left out.", "These further numbers aren't settled. A state at a charge of 0 isn't counted, since some of the charge is in a band. If it is counted, then by HSE06's own states, at +1 and 0, (+1/0) lies 0.19 eV inside the conduction band. The energy of so spread an electron depends on the cell. At its one k-point, the perfect crystal's lowest empty level lies 0.39 eV above the conduction-band bottom, and the electron gains up to 0.11 eV by exchange with itself.", "Another form of this crystal is 2 meV per atom lower, so this one may be unstable to a distortion that this supercell can't hold.", "The remaining notes are on the crystal's structure and ground state.", "At its size, the gap in r²SCAN is typically 20 to 40% too narrow, by our tests, and can be under half the real one."], "on_the_method": {"known_error": "This sort of defect wasn't checked systematically, but donors' levels deeper than 0.1 eV were 0.3 eV from measured ones on average, and anion vacancies' 0.5 eV."}}, "run_times": {"this_property": ["Our DFT code, r²SCAN single point (10 atoms, 36 k-points): 6 s on 4 vCPUs (AMD EPYC).", "Our DFT code, HSE06 single point (10 atoms, 4×4×4 k-mesh): 45 s on 16 vCPUs (AMD EPYC).", "Our DFT code, r²SCAN single point with band energies (10 atoms, 84 k-points, bands at 4 k-points): 13 s on 4 vCPUs (AMD EPYC).", "Our DFT code, r²SCAN DFPT Γ-point phonons, permittivity and Born charges with their ground state (10 atoms, 4×4×4 k-mesh, 6×6×6 k-mesh for the density and further k-points of its own for the field's response): 92 s on 16 vCPUs (AMD EPYC).", "pydefect, finite-size charge corrections, 9 runs: 2 to 3 s each on 4 vCPUs (AMD EPYC), summing to 23 s.", "Its runs, timed or not, include those on the perfect crystal, and the semilocal search for the defect's structures."]}}